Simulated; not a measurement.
{"formula": "LaCuTe2", "space_group": "P2/m", "property": "lattice thermal conductivity", "of": {"temperature_K": 300}, "method": {"name": "the phonons' Boltzmann equation with three-phonon, four-phonon and isotope scattering, and wave-like tunnelling between branches, on forces from r²SCAN+rVV10", "program": "The DFT code, phono3py 4.13 and FourPhonon 1.3, with our own scripts for the force constants", "known_error": "In our test of r²SCAN near 300 K on 44 crystals that are bonded in three dimensions, it lay typically 13% above single crystals' measured values and 50% above polycrystals', and one in ten was off by a factor of 2."}, "notes": ["The crystal is taken as perfectly ordered, and any mixing of its elements on one kind of site, as in a solid solution, would usually lower the conductivity, and greatly if their masses differ widely.", "The conductivity is a mean over directions, for the perfect lattice as it is at 0 K, whether or not that survives to this temperature.", "The force constants were fitted to the forces in 178 randomly displaced supercells, with Born charges found by perturbation theory with r²SCAN.", "The strongest bonds set the cubic forces' share, which says little of a loosely held atom.", "The carriers' medians are weighted by the heat that each mode carries, and that of the free path needn't be the product of the other two. These medians follow whichever modes still carry the heat, so more scattering can raise them.", "Branches are counted from the lowest at each wavevector.", "The phonons' mesh has 1,215 wavevectors, and a listed mode's share of the heat is that of all its equivalent wavevectors together. The modes nearest Γ also stand for the longer waves that the mesh misses, so their shares, and those of the lowest frequencies, depend on the mesh.", "Tunnelling between branches is in the conductivity, and is left out of the shares of the heat and of the medians.", "An element's sites are numbered in the order in which the structure lists them.", "Wavevectors q are in the reciprocal axes of the conventional cell.", "The values leave out spin–orbit coupling.", "The remaining notes are on the crystal's structure and ground state.", "r²SCAN+rVV10 puts Cu's and Ag's filled d levels too high, so such a compound's gap is typically 0.6 to 1.1 eV too narrow, and can close.", "With spin–orbit coupling a gap in r²SCAN+rVV10 is usually too narrow, so it needn't be nearer the real one than the gap without."], "values": {"conductivity_W_per_m_K": 2.5, "conductivity_by_axis_W_per_m_K": {"a": 1.8, "b": 3.4, "c": 2.2}, "principal_conductivities_W_per_m_K": [1.8, 2.3, 3.4], "isotopically_pure_conductivity_W_per_m_K": 2.5, "conductivity_in_100_nm_grains_W_per_m_K": 1.6, "conductivity_by_axis_within_one_100_nm_grain_W_per_m_K": {"a": 1.1, "b": 2.3, "c": 1.5}, "frequency_below_which_heat_is_carried_in_100_nm_grains_cm-1": {"50%": 40, "90%": 95}, "percent_of_heat_by_the_lowest_three_branches_in_100_nm_grains": 68, "lattice_thermal_diffusivity_mm2_per_s": 1.9, "isochoric_heat_capacity_MJ_per_m3_K": 1.34, "heat_carriers": {"median_free_path_nm": 39, "median_speed_km_per_s": 1.7, "median_lifetime_ps": 21, "percent_of_heat_capacity_that_carries_half_the_heat": 1.1}, "frequency_below_which_heat_is_carried_cm-1": {"50%": 31, "90%": 78}, "percent_of_heat_by_frequency_cm-1": {"0 to 20": 28, "20 to 40": 37, "40 to 60": 18, "60 to 80": 7, "80 to 100": 4, "100 to 120": 3, "over 120": 3}, "percent_of_heat_by_branch": {"1": 26, "2": 28, "3": 25, "4": 5, "5": 4, "6": 1, "7 to 24": 11}, "modes_that_carry_the_most_heat": [{"branch": 3, "at": "q = (0, 1/15, 0)", "equivalent_wavevectors": 2, "frequency_cm-1": 19, "speed_km_per_s": 3.7, "lifetime_ps": 88, "percent_of_heat": 2.6}, {"branch": 1, "at": "q = (0, 1/15, 0)", "equivalent_wavevectors": 2, "frequency_cm-1": 7, "speed_km_per_s": 1.5, "lifetime_ps": 500, "percent_of_heat": 2.5}, {"branch": 3, "at": "q = (1/9, 0, 0)", "equivalent_wavevectors": 2, "frequency_cm-1": 20, "speed_km_per_s": 3.7, "lifetime_ps": 71, "percent_of_heat": 2.3}, {"branch": 3, "at": "q = (1/9, 1/15, 0)", "equivalent_wavevectors": 4, "frequency_cm-1": 26, "speed_km_per_s": 3.4, "lifetime_ps": 44, "percent_of_heat": 1.9}, {"branch": 3, "at": "q = (0, 0, 1/9)", "equivalent_wavevectors": 2, "frequency_cm-1": 16, "speed_km_per_s": 3.3, "lifetime_ps": 78, "percent_of_heat": 1.8}, {"branch": 3, "at": "q = (0, 1/15, 1/9)", "equivalent_wavevectors": 4, "frequency_cm-1": 24, "speed_km_per_s": 3.5, "lifetime_ps": 39, "percent_of_heat": 1.7}, {"branch": 2, "at": "q = (1/9, 0, 0)", "equivalent_wavevectors": 2, "frequency_cm-1": 9, "speed_km_per_s": 1.8, "lifetime_ps": 210, "percent_of_heat": 1.6}, {"branch": 2, "at": "q = (0, 0, 1/9)", "equivalent_wavevectors": 2, "frequency_cm-1": 10, "speed_km_per_s": 2.1, "lifetime_ps": 160, "percent_of_heat": 1.4}], "heat_capacity_weighted_anharmonic_linewidth_percent_of_frequency": 1.8, "cubic_forces_at_classical_thermal_displacements_percent_of_harmonic": 22, "four_phonon_percent_of_heat_carrying_phonons_scattering": 9, "tunnelling_percent_of_conductivity": 4}, "structure": {"cell": {"a": 7.013, "b": 4.446, "c": 7.75, "beta": 90.03}, "sites": [["La", "1a", 0, 0, 0], ["La", "1f", 0, 0.5, 0.5], ["Cu", "2m", 0.346, 0, 0.666], ["Te", "2m", 0.2736, 0, 0.3337], ["Te", "2n", 0.2735, 0.5, 0.8329]], "relaxed_in": "r²SCAN+rVV10", "starting_structure": "a calculated one from the Alexandria database"}, "ground_state": {"method": "r²SCAN+rVV10", "program": "dft", "energy_above_hull_meV_per_atom": 102, "magnetic_order": "none"}, "notes_on_the_results": {"notes": ["The direction of the lowest principal value lies 18° from a.", "The conductivity would be 11% higher without four-phonon scattering, and 1% lower in the relaxation-time approximation.", "Our own correction for the longest sound waves, which phono3py's mesh samples poorly, gives 11% of the conductivity.", "The grains' walls are taken to scatter every phonon. The conductivity in grains includes 0.10 W/(m K) of tunnelling, which was calculated again with the walls' scattering added to the modes' widths. The values by axis within one grain include tunnelling.", "Tunnelling isn't calculated again for the mean values without four-phonon scattering and with one isotope of each element, but is held at 0.10 W/(m K).", "By the fitted force constants, the lowest optical mode at Γ is 58 cm⁻¹, moving the atoms mostly along b, with 61% of its kinetic energy on Te (43% on Te1 and 18% on Te2), 26% on La (14% on La2 and 12% on La1) and 13% on Cu; and the lowest mode of the waves that double the cell, at q = (1/2, 0, 0), is 19 cm⁻¹, moving the atoms mostly along c, with 55% of its kinetic energy on Te (31% on Te2 and 24% on Te1), 28% on La (15% on La1 and 13% on La2) and 17% on Cu. Under 40 cm⁻¹ the fit can be off by tens of cm⁻¹, and can hide a weak instability. A mode can be low because its atoms are heavy, so these shares needn't show which atom is held most loosely.", "A separate calculation of its harmonic spectrum, by frozen waves, found no imaginary mode at its own wavevectors.", "The remaining notes are on the crystal's structure and ground state.", "Another structure of this formula, one built by analogy with a form of LaCuSe₂, in space group P2_1/c, lies 57 meV per atom below the crystal."]}, "run_times": {"this_property": ["Drawing of randomly displaced supercells: 2 s on 4 vCPUs (AMD EPYC).", "r²SCAN+rVV10 single point, 162 runs: from 5 s (24 atoms, 12 k-points) to 59 s (40 atoms, 2×2×2 k-mesh) on 16 vCPUs, summing to 50 min.", "r²SCAN+rVV10 single point, 20 runs (24 atoms): from 30 s to 38 s (both of those: 2×2×2 k-mesh) on 4 vCPUs (Intel Xeon), summing to 11 min.", "r²SCAN DFPT permittivity and Born charges with their ground state (8 atoms, 90 k-points, 420-point k-mesh for the density and further k-points of its own for the field's response): 1.9 min on 16 vCPUs (Intel Xeon).", "phono3py and FourPhonon, phonon Boltzmann transport with three-phonon scattering and randomly sampled four-phonon processes, after a fit of force constants to given forces (8 atoms, 1,215 three-phonon q-points): 6.6 min on 16 vCPUs (AMD EPYC).", "Together these used 16 vCPU-hours."]}}